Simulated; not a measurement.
{"material": "amorphous Ge₁₈Te₆₆Se₁₆", "nominal_atomic_percent": {"Ge": 18.0, "Se": 16.0, "Te": 66.0}, "how_its_cells_were_made": "A learned potential (a NEP) cooled 6 melts of about 100 atoms (starting temperature 1200 K) at 0.7 K/ps, under 0.3 GPa, and another, PET-MAD, annealed them. VASP, in r²SCAN+rVV10 without spin, then relaxed each glass's atoms and volume at 0 K. The melts were cooled under a load, which was chosen to bring six trial glasses near their measured densities. So fast a quench leaves more disorder than a real glass has, and the composition may really crystallise or unmix.", "cell": "Number 3 of 6. One cell's values scatter about the glass's.", "atoms_in_the_cell": {"Ge": 18, "Se": 16, "Te": 66}, "structure": {"method": "A learned potential's quench, last relaxed in r²SCAN+rVV10 by our DFT code.", "cubic_cell_side_angstrom": 15.226, "positions_angstrom": {"Ge": [[13.49, 7.76, 3.32], [9.0, 4.5, 10.23], [1.96, 7.54, 12.33], [10.63, 9.25, 1.08], [3.63, 10.84, 12.57], [4.6, 13.73, 13.68], [3.13, 5.75, 0.03], [15.15, 11.03, 2.82], [5.99, 2.46, 9.74], [4.12, 2.43, 1.85], [8.35, 13.47, 3.54], [4.9, 14.13, 3.62], [8.81, 0.55, 9.26], [13.59, 14.05, 9.42], [1.07, 0.18, 6.63], [9.44, 7.63, 8.16], [1.74, 8.14, 4.19], [2.96, 4.16, 11.87]], "Se": [[2.03, 10.47, 3.78], [12.23, 7.47, 1.33], [13.37, 14.69, 11.71], [3.37, 15.15, 12.29], [2.33, 4.02, 1.46], [6.75, 4.33, 10.97], [6.79, 0.36, 10.5], [4.13, 8.52, 12.67], [11.53, 8.2, 9.27], [1.1, 6.52, 14.3], [0.38, 7.16, 2.49], [6.45, 2.78, 7.43], [13.47, 9.98, 4.19], [6.96, 0.19, 3.44], [4.58, 4.96, 13.5], [2.27, 5.99, 10.57]], "Te": [[10.06, 6.29, 11.77], [14.68, 2.96, 9.78], [13.9, 11.41, 9.3], [8.28, 10.55, 13.3], [1.62, 11.61, 11.1], [2.91, 12.15, 8.65], [14.67, 13.55, 3.32], [0.15, 13.09, 5.96], [5.15, 10.54, 8.81], [10.09, 6.55, 4.42], [9.95, 3.25, 4.01], [9.59, 14.3, 12.77], [10.06, 13.4, 9.18], [5.05, 6.43, 7.2], [11.98, 12.8, 12.78], [6.53, 4.99, 2.38], [13.6, 6.57, 12.06], [0.71, 15.14, 9.21], [0.72, 3.16, 12.83], [9.21, 12.84, 1.18], [10.88, 9.48, 13.74], [11.41, 0.99, 3.51], [10.14, 1.01, 14.55], [9.52, 5.14, 14.26], [2.45, 5.3, 6.74], [12.94, 3.5, 0.58], [3.42, 2.53, 9.86], [10.36, 14.09, 5.08], [8.77, 10.49, 10.61], [10.47, 2.33, 10.32], [14.75, 10.49, 0.33], [7.45, 6.89, 14.87], [12.65, 6.37, 5.38], [11.16, 11.37, 2.5], [8.48, 3.19, 1.6], [13.06, 14.53, 0.01], [0.91, 7.5, 6.63], [9.06, 8.76, 5.87], [9.55, 11.6, 7.05], [14.65, 1.4, 1.24], [2.89, 0.17, 2.46], [3.25, 11.84, 14.95], [6.24, 14.75, 0.16], [8.27, 1.02, 6.76], [5.24, 3.2, 4.07], [11.95, 0.03, 7.82], [1.64, 0.88, 14.12], [4.14, 7.16, 3.68], [4.76, 9.04, 6.48], [11.96, 2.84, 13.33], [0.09, 2.33, 5.5], [9.31, 5.1, 7.7], [8.17, 8.63, 1.68], [13.45, 5.54, 9.54], [5.77, 12.17, 11.9], [5.33, 11.79, 2.52], [15.13, 8.91, 11.58], [0.17, 13.04, 14.68], [3.58, 0.92, 6.6], [12.85, 9.52, 7.57], [7.03, 11.52, 4.72], [13.28, 2.71, 7.28], [4.13, 7.97, 1.07], [4.81, 13.7, 6.26], [5.61, 2.13, 14.88], [7.41, 8.25, 9.69]]}}, "density": {"method": "The volume that VASP's r²SCAN+rVV10 gave after the learned potential's quench.", "known_error": "It was about 4% under the measured density in 32 chalcogenide glasses and films.", "g_per_cm3": 5.17}, "thermal_conductivity": {"method": "Calculated by the harmonic theory of Allen and Feldman, in r²SCAN+rVV10 without spin, by our plane-wave PAW DFT code. That relaxed the cell's atoms again at its volume, to 0.003 eV/Å, and found its force constants by perturbation theory, at 300 eV and Γ. They were interpolated to 4×4×4 wavevectors. The long-ranged forces of the Born charges are left out in this cell, and the levels there are smeared by 0.05 eV. A mode's diffusivity sums its couplings to the others by the heat flux, and we gave that sum's delta function a Gaussian's standard deviation of 0.28 meV, which is four spacings of the lower half of the modes. The modes have Bose–Einstein statistics, and the structure is frozen at every temperature. Anharmonicity, the long free paths of sound waves, any electrons' heat and a film's interfaces are left out.", "known_error": "It usually reads low, and it failed its check on changes. For about 35 chalcogenide glasses and films at room temperature, it gave a median of about 0.75 of the measured value, and 0.6 to 1.15 for eight in ten. Most bulk selenides read about 0.7, as did Ge₂Sb₂Te₅, the best-measured film, while one laboratory's films and two Te-rich glasses mostly read high. It followed the changes among bulk Ge–Ga–Se glasses, but among like tellurides it did worse than assuming none. Other temperatures are unchecked, and many such glasses soften or crystallise below 600 K.", "at_300_k_w_per_m_k": 0.117, "along_x_y_and_z_at_300_k_w_per_m_k": [0.113, 0.126, 0.111], "by_temperature_w_per_m_k": {"100 K": 0.111, "150 K": 0.114, "200 K": 0.116, "250 K": 0.116, "300 K": 0.117, "400 K": 0.117, "500 K": 0.117, "600 K": 0.117}, "notes_on_the_results": {"cautions": ["Its response to a field was very uneven, or off by over 10% by the program's estimate, so it was run again without the field."]}}, "run_times": ["r²SCAN+rVV10 relaxation, perturbation theory with a field and Allen–Feldman sums in our DFT code (100 atoms): 3,498 s on 16 vCPUs (AMD EPYC).", "r²SCAN+rVV10 relaxation, perturbation theory and Allen–Feldman sums in our DFT code (100 atoms): 3,382 s on 16 vCPUs (AMD EPYC)."]}